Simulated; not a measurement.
{"formula": "LaRu2Ga2", "space_group": "I4/mmm", "property": "Bader charges", "method": {"name": "r²SCAN, with Bader's analysis of the density", "program": "our DFT code", "known_error": "In our tests on over 100 crystals, our DFT code's and VASP's mean charges of an element differed by 0.01 e in the median, and by about 0.3 e at most, in perchlorates, where our DFT code's match a calculation with all the electrons."}, "notes": ["A Bader charge is not an oxidation state: in a salt it's usually smaller, and in an alloy it also counts how the atoms share the space.", "Our own script averages the atoms' charges, and gives any maximum of the density on a bond between two like atoms of a non-metal or metalloid to those atoms.", "Electrons between the atoms, as in an electride, count as an atom's unless the density has a maximum there."], "values": {"mean_charges_e": {"La": 1.56, "Ru": -0.89, "Ga": 0.11}, "mean_basin_volumes_Å3": {"La": 21.0, "Ru": 21.4, "Ga": 15.7}}, "structure": {"cell": {"a": 4.326, "c": 10.16}, "sites": [["La", "2a", 0, 0, 0], ["Ru", "4e", 0, 0, 0.3845], ["Ga", "4d", 0, 0.5, 0.25]], "relaxed_in": "r²SCAN", "starting_structure": "a calculated one from the Alexandria database"}, "ground_state": {"method": "r²SCAN", "program": "our DFT code", "energy_above_hull_meV_per_atom": 84, "magnetic_order": "none"}, "run_times": {"this_property": ["Our DFT code, r²SCAN single point with Bader charges (5 atoms, 972 k-points): 19 s on 4 vCPUs (Intel Xeon)."]}}